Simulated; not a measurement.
{"title": "On fluorinated bixbyite In₂O₃(111), with 3.4 F per nm², one In atom takes 1 CH₃ in exchange for the surface's halide", "sort": "ligand exchange", "process": "A model of a step in thermal atomic layer etching. Materials and reagents are varied systematically, so this pair needn't be a known or workable etch.", "surface": "fluorinated bixbyite In₂O₃(111), with 3.4 F per nm². The reacting atom is one of the top In atoms, chosen for its bonds to F. It starts with 3 O and 3 F as neighbours, of which no F is terminal.", "notation": "Each energy is that of its equation's right side less the left, so it's negative where energy is released. What isn't in square brackets is a gas.", "series": [{"series": "On fluorides and fluorinated surfaces, a metal atom takes 1 CH₃ in exchange for the surface's halide", "what_changes": "the surface", "here": "fluorinated bixbyite In₂O₃(111), with 3.4 F per nm²"}, {"series": "On fluorinated bixbyite In₂O₃(111), with 3.4 F per nm², one In atom takes 1 of an anionic ligand in exchange for the surface's halide", "what_changes": "the ligand", "here": "CH₃"}, {"series": "On fluorinated bixbyite In₂O₃(111), with 3.4 F per nm², one In atom takes one CH₃ after another", "what_changes": "their number", "here": 1}], "method": {"slab": "The slab was cut from the bulk crystal, with 3 trilayers, of which the lowest is held. Some of the top layer's O were each exchanged for two F, at places that were sought with the learned potential PET-MAD and ranked in r²SCAN+rVV10. Its back has the same ending, which is held too. For this record DFT relaxed all but the 43 held atoms of the slab's 126 (In₄₈O₆₆F₁₂), in a periodic cell of 14.32 by 14.32 Å at 120° (1.78 nm²) that is 27.5 Å high.", "dft": "Plane-wave PAW DFT in our DFT code, with a cutoff of 570 eV (around which the plane waves fade out), a 2×2 mesh of k-points shifted from Γ by 0.5 and 0.5 of a step, Gaussian smearing of 0.02 eV and a dipole correction. Each gas is one molecule in a box, at the same cutoff. Structures were converged on r²SCAN+rVV10's own forces, to 0.03 eV/Å unless a doubt says otherwise, by our optimiser, in which a learned potential only chooses the next point. Each energy is then a single point with a search for lower electronic states, magnetic ones included. The values in HSE06-D3(BJ), rev-vdW-DF2, RPBE and ωB97M-V are such single points on r²SCAN+rVV10's structures, and not those methods' own minima or saddles. RPBE has no dispersion term, so can put a state that dispersion binds, as it does a large adsorbed molecule, far too high.", "search": "Each changed surface was searched with the potential PET-MAD-S 1.6, learned from r²SCAN without spin, with D3(BJ) added, in 144 to 576 relaxations from random starts, short hot dynamics, ligands placed anew and hops of anions. Only forms in which every ligand is whole and bonded to the reacting atom, and no other metal atom has moved by over 1.6 Å, were counted. Those counts include a deeper search, from new starts and with more moves of anions, for the surface without its In atom and 3 F. The vacancy was also searched without the limit on moves, which gained 0.1 eV at most. Molecules' shapes and spins were searched with the learned potential OrbMol-v2. DFT relaxed the lowest one or few of each, and its own lowest is given. A lower form may exist."}, "known_errors": ["This sort missed our check against the temperatures at which chlorosilanes and TiCl₄ begin to etch fluoride powders, which tests only an order. Over 17 cases, the energy of an atom's whole removal from one flat face in r²SCAN+rVV10 put 28 of 38 like pairs (74%) in the measured order, where the mark was 75% and chance gives 50%. Those cases rest on seven slabs, and no other ligand or sort of surface was tested.", "A search with twice the effort and another seed led DFT to a form of one of the changed surfaces over 0.1 eV lower in 11 of 46 repeated cases (by up to 1.33 eV). Those repeats were made without any deeper search. On halides, slabs with 1.5 to 2.1 times the atoms changed 12 cases' energies by 0.076 eV on average (2.1% of their mean size), and by at most 0.22. VASP, on the same structures and where it found the same total moments, changed 26 cases' energies by 0.035 eV on average (1.3% of their mean size), and by at most 0.18. A finer k-mesh changed 24 cases' energies by 0.007 eV on average (0.2% of their mean size), and by at most 0.08.", "With two or more ligands on the atom, one search alone can miss a far lower form. ", "Molecules and crystals passed our check of the changes between like cases, against measured or tabulated enthalpies, which include the vibrations that these energies lack. r²SCAN+rVV10's mean errors, with their shares of the enthalpies' mean size, were 0.17 eV (5%) for 19 sublimations of halides, 0.10 eV (9%) for 13 gaseous dimers and adducts, 0.31 eV (33%) for 9 gas reactions that each exchange two to four F for Cl (half of it from InF₃ alone) and 0.33 eV (35%) for 4 reactions that form gaseous acetylacetonates. In the first two groups its values mostly lie above the enthalpies. On r²SCAN+rVV10's structures the four shares were 4, 8, 50 and 52% in HSE06-D3(BJ); 11, 10, 39 and 46% in rev-vdW-DF2; 43, 42, 41 and 53% in RPBE; 4, 5, 35 and 24% in ωB97M-V.", "Energies are electronic ones, extrapolated to no smearing, with no zero-point, thermal or entropy terms and no spin–orbit coupling. They hold for this slab and coverage, and the slab's size wasn't varied for this case.", "These are differences between minima. No barrier was calculated, nor any decomposition of the ligands, and each gas is the one written molecule, though some would condense or form larger ones."], "values": [{"quantity": "energy to take up the last ligand from its acid", "definition": "[the starting surface] + CH₄ → [the surface with 1 CH₃ on its In atom and 1 F fewer] + HF", "eV": {"r²SCAN+rVV10": 2.09, "HSE06-D3(BJ)": 1.85, "rev-vdW-DF2": 1.9, "RPBE": 2.03, "ωB97M-V": 1.98}, "agreement": "The 4 methods with dispersion agree on the sign, and span 0.24 eV, or 11% of r²SCAN+rVV10's value. RPBE, without dispersion, has the same sign as r²SCAN+rVV10."}, {"quantity": "energy for the atom to leave with its ligands", "definition": "[the surface with 1 CH₃ on its In atom and 1 F fewer] → [the surface without its In atom and 3 F] + InF₂(CH₃)", "eV": {"r²SCAN+rVV10": 4.99, "HSE06-D3(BJ)": 4.61, "rev-vdW-DF2": 3.98, "RPBE": 2.24, "ωB97M-V": 5.04}, "agreement": "The 4 methods with dispersion agree on the sign, and span 1.06 eV, or 21% of r²SCAN+rVV10's value. RPBE, without dispersion, has the same sign as r²SCAN+rVV10."}, {"quantity": "energy for the atom to leave as its plain halide", "definition": "[the starting surface] → [the surface without its In atom and 3 F] + InF₃", "eV": {"r²SCAN+rVV10": 6.65, "HSE06-D3(BJ)": 6.17, "rev-vdW-DF2": 5.54, "RPBE": 3.88, "ωB97M-V": 6.68}, "agreement": "The 4 methods with dispersion agree on the sign, and span 1.14 eV, or 17% of r²SCAN+rVV10's value. RPBE, without dispersion, has the same sign as r²SCAN+rVV10."}, {"quantity": "energy of the whole removal from this site", "definition": "[the starting surface] + CH₄ → [the surface without its In atom and 3 F] + InF₂(CH₃) + HF", "eV": {"r²SCAN+rVV10": 7.07, "HSE06-D3(BJ)": 6.46, "rev-vdW-DF2": 5.87, "RPBE": 4.27, "ωB97M-V": 7.02}, "agreement": "The 4 methods with dispersion agree on the sign, and span 1.20 eV, or 17% of r²SCAN+rVV10's value. RPBE, without dispersion, has the same sign as r²SCAN+rVV10."}, {"quantity": "dimerisation energy of the product", "definition": "2 InF₂(CH₃) → (InF₂(CH₃))₂", "eV": {"r²SCAN+rVV10": -2.22, "HSE06-D3(BJ)": -2.0, "rev-vdW-DF2": -1.85, "RPBE": -1.46, "ωB97M-V": -2.13}, "agreement": "The 4 methods with dispersion agree on the sign, and span 0.37 eV, or 17% of r²SCAN+rVV10's value. RPBE, without dispersion, has the same sign as r²SCAN+rVV10."}, {"quantity": "energy to take up the last ligand from another reagent", "definition": "[the starting surface] + Al(CH₃)₃ → [the surface with 1 CH₃ on its In atom and 1 F fewer] + AlF(CH₃)₂", "eV": {"r²SCAN+rVV10": -0.08, "HSE06-D3(BJ)": -0.19, "rev-vdW-DF2": -0.21, "RPBE": -0.03, "ωB97M-V": -0.13}, "agreement": "The 4 methods with dispersion agree on the sign, and span 0.13 eV."}, {"quantity": "energy of the whole removal from this site by that reagent", "definition": "[the starting surface] + Al(CH₃)₃ → [the surface without its In atom and 3 F] + InF₂(CH₃) + AlF(CH₃)₂", "eV": {"r²SCAN+rVV10": 4.9, "HSE06-D3(BJ)": 4.42, "rev-vdW-DF2": 3.77, "RPBE": 2.21, "ωB97M-V": 4.9}, "agreement": "The 4 methods with dispersion agree on the sign, and span 1.13 eV, or 23% of r²SCAN+rVV10's value. RPBE, without dispersion, has the same sign as r²SCAN+rVV10."}], "notes": ["In the search for the surface with 1 CH₃ on its In atom and 1 F fewer, the learned potential met a form 0.64 eV below its own lowest, in which a ligand broke up or bonded to another atom than a metal's, and which DFT didn't calculate. That form was passed over, so the state may be metastable."], "states": {"about": "All of these are r²SCAN+rVV10's, unless a key names another method. An atom's number is its place in the cell, and a bonded neighbour is any atom within about 1.3 times the sum of the covalent radii. A slab's gap and edges are those of the whole thin slab at its k-points, surface states and underside included, so they aren't the material's own. Those points omit Γ, so they can overstate even the slab's gap, and serve only to compare states. Where a molecule has no bound empty level, its LUMO is a state of its box. The dipole is the whole cell's, and is positive where its positive end is on top. Numbers differ from state to state. Positions are those of the reacting atom, its ligands and their bonded neighbours, or of the atoms around a vacancy, with the vacuum along +z.", "each": [{"state": "the starting surface", "formula": "In₄₈O₆₆F₁₂", "bonded_neighbours_Å": {"In102": "O85 2.11, O86 2.11, O84 2.11, F122 2.22, F123 2.22, F121 2.22"}, "bonds_that_tie_it_to_the_surface_Å": {"In102": [2.11, 2.11, 2.11, 2.22, 2.22, 2.22]}, "bader_charges_e": {"In102": 2.03}, "gap_eV": {"r²SCAN+rVV10": 1.99, "HSE06-D3(BJ)": 2.96}, "band_edges_from_the_vacuum_eV": {"r²SCAN+rVV10": {"highest_filled": -7.25, "lowest_empty": -5.26}, "HSE06-D3(BJ)": {"highest_filled": -7.94, "lowest_empty": -4.98}}, "dipole_e_Å": 0.04, "positions_Å": "O84 15.99 0.97 12.30; O85 14.33 -1.93 12.30; O86 12.65 0.96 12.30; In102 14.32 0.00 13.16; F121 14.38 1.89 14.32; F122 12.66 -0.89 14.32; F123 15.92 -0.99 14.32"}, {"state": "the surface with 1 CH₃ on its In atom and 1 F fewer", "formula": "In₄₈CH₃O₆₆F₁₁", "other_starts_relaxed_by_dft_lie_higher_by_eV": [0.01, 0.18], "bonded_neighbours_Å": {"In102": "O85 2.12, O84 2.18, O86 2.18, C126 2.20, F121 2.39, F122 2.40"}, "bonds_that_tie_it_to_the_surface_Å": {"In102": [2.12, 2.18, 2.18, 2.39, 2.4]}, "ligands'_bonds_to_metal_atoms_Å": ["CH₃: C126–In102 2.20"], "rise_from_its_starting_place_Å": 0.19, "bader_charges_e": {"In102": 1.79, "C126": -0.43, "sum over the ligands": -0.4}, "gap_eV": {"r²SCAN+rVV10": 2.02, "HSE06-D3(BJ)": 2.98}, "band_edges_from_the_vacuum_eV": {"r²SCAN+rVV10": {"highest_filled": -7.12, "lowest_empty": -5.1}, "HSE06-D3(BJ)": {"highest_filled": -7.81, "lowest_empty": -4.83}}, "dipole_e_Å": 0.17, "positions_Å": "O84 15.99 0.99 12.31; O85 14.31 -1.81 12.38; O86 12.62 0.98 12.33; In102 14.31 0.07 13.35; F121 12.45 -1.02 14.37; F122 16.16 -1.09 14.36; C126 14.46 1.38 15.12; H127 13.95 0.83 15.91; H128 15.50 1.48 15.46; H129 14.00 2.37 15.11"}, {"state": "CH₄", "formula": "CH₄", "bonded_neighbours_Å": {"H1": "C2 1.09"}, "bader_charges_e": {"H1": -0.01, "C2": 0.02}}, {"state": "HF", "formula": "HF", "bonded_neighbours_Å": {"H1": "F2 0.92"}, "bader_charges_e": {"H1": 0.72, "F2": -0.72}}, {"state": "the surface without its In atom and 3 F", "formula": "In₄₇O₆₆F₉", "other_starts_relaxed_by_dft_lie_higher_by_eV": [0.38, 0.4, 0.47], "bonded_neighbours_Å": {"O86": "In110 2.06, In61 2.08, In100 2.13", "O85": "In109 2.06, In59 2.08, In101 2.13", "O84": "In108 2.06, In60 2.08, In99 2.13", "F120": "In110 2.12, In101 2.21", "F121": "In109 2.12, In99 2.21", "In110": "O86 2.06, O92 2.15, O89 2.15, O117 2.16, F120 2.12", "In109": "O85 2.06, O91 2.15, O88 2.15, O119 2.16, F121 2.12", "In108": "O84 2.06, O90 2.15, O87 2.15, O118 2.16, F122 2.12"}, "gap_eV": {"r²SCAN+rVV10": 1.71, "HSE06-D3(BJ)": 2.71}, "dipole_e_Å": 0.43, "positions_Å": "O84 16.06 0.93 12.23; O85 14.26 -1.97 12.23; O86 12.65 1.04 12.23; In108 16.14 2.71 13.27; In109 15.75 -2.93 13.27; In110 11.07 0.22 13.27; F120 12.13 -1.15 14.48; F121 16.41 -1.32 14.48"}, {"state": "InF₂(CH₃)", "formula": "InCH₃F₂", "bonded_neighbours_Å": {"In1": "F2 1.95, F3 1.95, C4 2.12"}, "bader_charges_e": {"In1": 1.68, "F2": -0.73, "F3": -0.73, "C4": -0.34}, "homo_lumo_gap_eV": {"r²SCAN+rVV10": 5.74, "HSE06-D3(BJ)": 6.69}, "positions_Å": "In1 7.63 8.16 8.41; F2 7.66 6.83 9.83; F3 6.00 9.18 8.69; C4 9.08 8.45 6.89; H5 10.00 8.82 7.35; H6 9.28 7.49 6.41; H7 8.70 9.17 6.17"}, {"state": "InF₃", "formula": "InF₃", "bonded_neighbours_Å": {"In1": "F4 1.92, F3 1.92, F2 1.92"}, "bader_charges_e": {"In1": 2.05, "F4": -0.68}}, {"state": "(InF₂(CH₃))₂", "formula": "In₂C₂H₆F₄", "other_starts_relaxed_by_dft_lie_higher_by_eV": [0.1], "bonded_neighbours_Å": {"In1": "F3 1.95, F2 2.11, F9 2.11, C4 2.11", "In8": "F10 1.94, F9 2.13, F2 2.13, C11 2.12"}, "bader_charges_e": {"In1": 1.73, "In8": 1.73, "F10": -0.73, "C11": -0.34}}, {"state": "Al(CH₃)₃", "formula": "AlC₃H₉", "bonded_neighbours_Å": {"Al1": "C2 1.95, C10 1.95, C6 1.95"}, "bader_charges_e": {"Al1": 2.35, "C10": -0.75}}, {"state": "AlF(CH₃)₂", "formula": "AlC₂H₆F", "bonded_neighbours_Å": {"Al1": "F2 1.66, C3 1.94, C7 1.94"}, "bader_charges_e": {"Al1": 2.41, "F2": -0.89, "C7": -0.77}}]}, "run_times": ["r²SCAN+rVV10 relaxation in our DFT code, with the learned potential PET-MAD choosing the steps, 12 runs (122 to 129 atoms): 87 to 196 s each on 16 vCPUs (AMD EPYC).", "r²SCAN+rVV10 single point in our DFT code, with a search for lower electronic states, 12 runs (122 to 129 atoms): 194 to 321 s each on 16 vCPUs (AMD EPYC).", "search for low forms with the learned potential PET-MAD and D3(BJ), 5 runs (122 to 129 atoms): 1,470 to 3,901 s each on 16 vCPUs (AMD EPYC, Intel Xeon).", "search for low forms with the learned potential PET-MAD and D3(BJ) (126 atoms): 1,986 s on 32 vCPUs (AMD EPYC).", "rev-vdW-DF2 single point in our DFT code, with a search for lower electronic states, 4 runs (122 to 129 atoms): 163 to 205 s each on 16 vCPUs (AMD EPYC).", "RPBE single point in our DFT code, with a search for lower electronic states, 4 runs (122 to 129 atoms): 143 to 189 s each on 16 vCPUs (AMD EPYC).", "HSE06-D3(BJ) single point in our DFT code, with a search for lower electronic states, 3 runs (122 to 129 atoms): 30 to 39 s each on one H200.", "ωB97M-V single point in our DFT code, with a search for lower electronic states, 3 runs (122 to 129 atoms): 99 to 112 s each on one H200.", "search for a molecule's low forms with the learned potential OrbMol-v2, 7 runs (2 to 13 atoms): 12 to 46 s each on 8 vCPUs (AMD EPYC).", "r²SCAN+rVV10 relaxation of a molecule in our DFT code, with the learned potential OrbMol-v2 choosing the steps, 8 runs (2 to 14 atoms): 12 to 45 s each on 16 vCPUs (AMD EPYC).", "r²SCAN+rVV10 single point of a molecule in our DFT code, with a search for lower electronic states, 6 runs (2 to 13 atoms): 32 to 51 s each on 8 vCPUs (AMD EPYC).", "rev-vdW-DF2 single point of a molecule in our DFT code, with a search for lower electronic states, 6 runs (2 to 13 atoms): 18 to 37 s each on 8 vCPUs (AMD EPYC).", "RPBE single point of a molecule in our DFT code, with a search for lower electronic states, 6 runs (2 to 13 atoms): 9 to 23 s each on 8 vCPUs (AMD EPYC).", "HSE06-D3(BJ) single point of a molecule in our DFT code, with a search for lower electronic states, 6 runs (2 to 13 atoms): 19 to 50 s each on 8 vCPUs (AMD EPYC).", "ωB97M-V single point of a molecule in our DFT code, with a search for lower electronic states, 3 runs (2 to 5 atoms): 58 to 72 s each on 8 vCPUs (AMD EPYC).", "HSE06-D3(BJ) single point in our DFT code, with a search for lower electronic states (122 atoms): 34 s on one H100.", "ωB97M-V single point in our DFT code, with a search for lower electronic states (122 atoms): 114 s on one H100.", "a run of our DFT code that needed more memory, 3 runs (7 to 13 atoms): 31 to 72 s each on 8 vCPUs (AMD EPYC).", "ωB97M-V single point of a molecule in our DFT code, with a search for lower electronic states, 3 runs (7 to 13 atoms): 15 to 19 s each on one H200.", "r²SCAN+rVV10 single point of a molecule in our DFT code, with a search for lower electronic states, 2 runs (14 atoms): 43 to 63 s each on 16 vCPUs (AMD EPYC).", "rev-vdW-DF2 single point of a molecule in our DFT code, with a search for lower electronic states (14 atoms): 52 s on 16 vCPUs (Intel Xeon).", "RPBE single point of a molecule in our DFT code, with a search for lower electronic states (14 atoms): 21 s on 16 vCPUs (AMD EPYC).", "HSE06-D3(BJ) single point of a molecule in our DFT code, with a search for lower electronic states (14 atoms): 14 s on one H100.", "ωB97M-V single point of a molecule in our DFT code, with a search for lower electronic states (14 atoms): 27 s on one H100."]}